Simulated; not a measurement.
{"formula": "CuGaCl4", "space_group": "P-42c", "property": "pair of antisites", "of": {"defect": "Cu and Ga on each other's sites", "charge": 0}, "method": {"name": "r²SCAN supercell, relaxed in a fixed cell", "program": "dft", "known_error": "It wasn't checked against measurement; in our tests larger cells changed it by up to 0.52 eV, and may change it by more where the two atoms aren't neighbours or leave their sites."}, "notes": ["Two nearby atoms of unlike elements, from among Cu and Ga, were exchanged in a supercell of 60 atoms that repeats every 11.5 Å, and all atoms were relaxed in the fixed cell.", "Only the neutral defect was calculated, though in a crystal with a gap a charged one may cost less.", "The remaining notes are on the crystal's structure and ground state.", "r²SCAN puts Cu's and Ag's filled d levels too high, so such a compound's gap is typically 1 to 2 eV too narrow, and can close."], "structure": {"cell": {"a": 5.43, "c": 10.141}, "sites": [["Cu", "2e", 0, 0, 0], ["Ga", "2b", 0.5, 0, 0.25], ["Cl", "8n", 0.2358, 0.2665, 0.6261]], "relaxed_in": "r²SCAN", "starting_structure": "a measured one from the Crystallography Open Database"}, "values": {"energy_to_exchange_two_nearby_atoms_eV": 2.26}, "ground_state": {"method": "r²SCAN", "program": "dft", "energy_above_hull_meV_per_atom": 0, "magnetic_order": "none"}, "notes_on_the_results": {"notes": ["The pair is Cu–Ga (3.71 Å), whose exchange takes 2.26 eV.", "The mean distance to the atoms that were nearest to each site goes from 2.32 to 2.21 Å with Ga on Cu's site (4 Cl, which end at 2.10 to 2.27 Å) and from 2.20 to 2.46 Å with Cu on Ga's site (4 Cl, which end at 2.21 to 3.04 Å). Those atoms are each site's nearest before the swap, and needn't be so afterwards. The distances that shorten by 0.4 Å or more, to under 3.6 Å, are 1 Cu–Cu from 3.71 to 2.55 Å, 1 Cu–Cu from 3.71 to 2.66 Å and 1 Cl–Cu from 4.37 to 3.38 Å. In all, 2 Cu move by 0.8 to 1.2 Å.", "The crystal's gap in r²SCAN is 2.32 eV, and the swap leaves 12.0 electrons in it, about 0.6 eV above the valence band (from 0.3 to 1.0 eV in this cell), and 2.0 empty states in it, about 1.9 eV above the valence band. Further filled levels lie up to about 0.2 eV above the valence band.", "A learned potential (PET-OMat) gave DFT its first guess. It also pushed the atoms around this pair to look for other minima, and the lowest that it reached in that way led DFT to the same energy as another starting structure."]}, "run_times": {"this_property": ["The learned potential PET-OMat, relaxations of a supercell with an antisite pair (60 atoms, 1 defect position): 37 s on 16 vCPUs (AMD EPYC).", "r²SCAN relaxation in a fixed cell, 3 runs (60 atoms, 8 k-points): from 96 s (9 steps) to 1.9 min (6 steps) on 16 vCPUs (Intel Xeon), summing to 5.3 min.", "r²SCAN single point, 5 runs (60 atoms): from 44 s to 2.0 min (both of those: 8 k-points, spin-polarised) on 16 vCPUs (Intel Xeon), summing to 6.5 min.", "r²SCAN single point, 2 runs (12 atoms): 21 s (40 k-points) and 27 s (60 k-points) on 4 vCPUs (Intel Xeon).", "Together these used 3.4 vCPU-hours.", "Its runs, timed or not, include those on the perfect crystal."]}}